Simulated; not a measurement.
{"series": "Core levels after adsorption of chlorinating gases on bare α-Al₂O₃(0001)", "what_changes": "the gas", "about": "These values are gathered from the members' own records, and the series may have further members that aren't given here. A pair of members is compared in the methods that have both. The methods disagree on it if two put it in opposite orders, each by more than any stated margin, and it's otherwise too close to tell if one is within that margin. Signs are counted likewise. A percentage is null where the mean size is within the margin. Agreement between methods doesn't show that they're right.", "quantities": [{"quantity": "shift from the substrate's own line, of a surface atom that the species has changed, in eV", "methods_and_checks": ["Plane-wave PAW DFT in VASP 6.6.1, as the difference of total energies with and without a core hole, corrected on a surface for the hole's periodic images. Each functional takes the same structure, which r²SCAN+rVV10 in our DFT code relaxed, mostly from a learned potential's proposal. Each element's binding energies are tied to one measured line, so the functionals' agreement on their size shows little, and it's their changes between members that test them. The runs have a frozen core, and on our test molecules r²SCAN's 2p shifts of Al, Si, P and S were on average 6 to 7% larger than all-electron PySCF's, by up to 0.6 eV, and some metals' were off by as large a share or more. A small shift whose initial- and final-state parts nearly cancel can be off by a larger one. A member with unlike atoms of an element gives the sort that its note names. Unless the quantity names an element, that atom can be of another element from one member to the next, as the one that binds comes first. Outside metals each face has its own zero, its vacuum level, so a change of binding energy between faces includes that of their potentials, and spectra wouldn't show it as it stands. Members can differ in their site and coverage, and their own records have the known errors."], "members": [{"member": "Cl2", "note": "2p3/2 of surface Al bonded to 3 O, and to Cl of the species; its sort is unchecked against measurements", "r²SCAN": 0.22, "HSE06": 0.31, "PBEsol": 0.29}, {"member": "BCl3", "note": "1s of surface O bonded to 2 Al, and to B of the species; its sort is unchecked against measurements", "r²SCAN": 2.19, "HSE06": 2.22, "PBEsol": 2.1}], "agreement": {"margin": 0.1, "all methods": {"on_each_member's_sign": {"agree": 2, "disagree": 0}, "on_each_pair's_order": {"agree": 1, "disagree": 0}}, "HSE06 against r²SCAN": {"on_each_member's_sign": {"agree": 2, "disagree": 0}, "on_each_pair's_order": {"agree": 1, "disagree": 0}, "mean_difference": 0.06, "mean_absolute_difference_as_percent_of_the_mean_size": 5.0, "mean_absolute_difference_in_changes_between_members_as_percent_of_their_mean_size": 3.0}, "PBEsol against r²SCAN": {"on_each_member's_sign": {"agree": 2, "disagree": 0}, "on_each_pair's_order": {"agree": 1, "disagree": 0}, "mean_difference": -0.01, "mean_absolute_difference_as_percent_of_the_mean_size": 6.6, "mean_absolute_difference_in_changes_between_members_as_percent_of_their_mean_size": 8.1}}}]}